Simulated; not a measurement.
{"formula": "AgCuVO4", "space_group": "I-4", "property": "magnetic ground state among collinear orders", "method": {"name": "r²SCAN+U (U = 3 eV on Cu and 1 eV on V)", "program": "dft", "known_error": "It can choose the wrong order, or give one to a crystal that really has none, and on three antiferromagnets of divalent Cu in our tests, r²SCAN with a U made the strongest coupling 1.3 to 1.9 times the measured one. Its competing phases and elements may have used any of our builds. Put on one zero, their energies agreed within 0.13 meV per atom in nine of ten, but about one magnetic run in fifty ended in another state."}, "notes": ["The moments are spins alone, and a site's is that within a sphere whose radius is about 0.4 of its atom's shortest bond.", "In our tests on ten oxides and oxychlorides of divalent Cu, the gap in r²SCAN with a U missed measured ones by 0.4 eV on average, and was from 1.0 too narrow to 0.4 too wide.", "Where Cu is beyond divalent, the gap and the moments can be false: r²SCAN with a U gave both to LaCuO₃, whose films are paramagnetic metals (Wang et al., arXiv:2504.07369, 2025)."], "caution": "Some of these results are doubtful; see the notes after them.", "values": {"magnetic_order": "antiferromagnetic", "kind_of_order_is_decided_in_this_method": true, "net_moment_μB_per_formula_unit": 0.0, "site_moments_μB": {"Cu": [0.67, -0.67], "O": [0.04, -0.04]}, "list_of_orders": [{"order": "the ground state's order (spins opposed in all of the Cu–Cu pairs at 5.04 Å, none at 5.58 Å and none at 6.27 Å)", "energy_meV_per_magnetic_atom": -16.9}, {"order": "spins opposed in half of the Cu–Cu pairs at 5.04 Å, none at 5.58 Å and all at 6.27 Å", "energy_meV_per_magnetic_atom": -9.1}, {"order": "spins opposed in half of the Cu–Cu pairs at 5.04 Å, half at 5.58 Å and all at 6.27 Å", "energy_meV_per_magnetic_atom": -7.7}, {"order": "spins opposed in half of the Cu–Cu pairs at 5.04 Å, all at 5.58 Å and all at 6.27 Å", "energy_meV_per_magnetic_atom": -6.4}, {"order": "parallel spins", "energy_meV_per_magnetic_atom": 0}]}, "structure": {"cell": {"a": 5.582, "c": 6.273}, "sites": [["Ag", "2a", 0, 0, 0], ["Cu", "2b", 0, 0, 0.5], ["V", "2c", 0, 0.5, 0.25], ["O", "8g", 0.1479, 0.2945, 0.4069]], "relaxed_in": "r²SCAN+U (U = 3 eV on Cu and 1 eV on V)", "starting_structure": "a calculated one from the Alexandria database"}, "ground_state": {"method": "r²SCAN+U", "program": "dft", "energy_above_hull_meV_per_atom": 62}, "notes_on_the_results": {"notes": ["By their coarse meshes of k-points, the list's energies can be several meV off.", "Another structure of this formula, one from the Materials Project in space group Pnma, lies 53 meV per atom below the crystal.", "Spins are opposed in all of the Cu–Cu pairs at 5.04 Å and in none at 5.58 Å. The spins form alternating (001) layers, 3.1 Å apart.", "This is the lowest state found from seven collinear starts. The list's distances and energies, per Cu, are from rougher runs with fewer k-points, on the structure relaxed from parallel spins. With the full k-points, and relaxed only where that promised a gain, this state lies 16.9 meV per Cu below parallel spins. Relaxing this order promised next to no gain, so its structure is the one to which the parallel start relaxed. The list leaves out further states, from −6.3 up.", "The electrons with a U may settle in several states, and this is the lowest that a search found in this cell."]}}